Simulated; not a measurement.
{"formula": "ScPd3Ga3", "space_group": "R-3", "property": "orbital make-up of the electronic states", "method": {"name": "r²SCAN, with Löwdin's projections of the states", "program": "our DFT code", "known_error": "In our tests on 61 crystals, our DFT code and VASP agreed within 0.05 eV on a centre and 1 point on a share nine times in ten, but another choice of orbitals often changes a share by 10 to 60% of itself, and typically moves a centre by 0.1 eV, or by 0.3 for an early metal's d and 0.7 for a metal's p."}, "notes": ["Our DFT code projects the states on free atoms' orbitals, made orthogonal by Löwdin's method, and our own script averages over energy, so counts and shares are approximate.", "A shell's centre is the mean energy of the middle 80% of its filled states, over all its element's atoms, and its marks are the means around their 10% and 90% points. Its count includes its share of the bonds, so a formally empty shell has one too.", "Energies are from the Fermi level, and states are counted down to −12 eV, or −17 for Sc 3d, Ga 4s and Ga 4p. A shell may have gaps between its marks, so its centre is a mean and needn't be a level. Weight in a distant band can pull a mark far out, and the centre too.", "Densities of states are of both spins, and are converged to about 5%, except beside narrow peaks and in dips. Those at the Fermi level are averaged over about 0.1 eV, so beside a steep edge they take in its tail.", "The rest of the states lies in shells that aren't named, such as most elements' outer s, or in no orbital, as between the atoms. Most metals' empty p shells aren't projected on, so their neighbours' counts and shares take in part of that weight.", "The d shell of Sc is wide enough to take in part of the neighbours' states, so its weight in the filled states and at the Fermi level can be too high."], "values": {"filled_shells": {"Sc 3d": {"electrons_per_atom": 1.8, "centre_eV": -2.55, "lower_mark_eV": -5.9, "upper_mark_eV": -0.4}, "Pd 4d": {"electrons_per_atom": 9.3, "centre_eV": -3.7, "lower_mark_eV": -5.2, "upper_mark_eV": -2.3}, "Ga 4s": {"electrons_per_atom": 1.1, "centre_eV": -6.88, "lower_mark_eV": -9.6, "upper_mark_eV": -1.9}, "Ga 4p": {"electrons_per_atom": 2.1, "centre_eV": -3.65, "lower_mark_eV": -7.8, "upper_mark_eV": -0.7}}, "states_at_the_fermi_level_per_eV_per_atom": 0.28, "mean_states_per_eV_per_atom_in_ranges_from_the_fermi_level": {"−1.5 to 0 eV": 0.36, "−0.3 to 0 eV": 0.25, "0 to 0.3 eV": 0.25, "0 to 1.5 eV": 0.52}, "shares_at_the_fermi_level_percent": {"Ga 4p": 38, "Sc 3d": 25, "Pd 4d": 21, "Ga 4s": 5, "the rest": 10}, "states_at_the_fermi_level_per_eV_per_atom_of_its_element": {"Sc 3d": 0.48, "Pd 4d": 0.14, "Ga 4s": 0.035, "Ga 4p": 0.25}}, "structure": {"cell": {"a": 6.769, "c": 17.444}, "sites": [["Sc", "6c", 0, 0, 0.1618], ["Pd", "18f", 0.0079, 0.253, 0.5661], ["Ga", "18f", 0.0187, 0.4092, 0.3791]], "relaxed_in": "r²SCAN", "starting_structure": "a calculated one from the Alexandria database"}, "ground_state": {"method": "r²SCAN", "program": "our DFT code", "energy_above_hull_meV_per_atom": 97, "magnetic_order": "none"}, "notes_on_the_results": {"notes": ["Within 1.5 eV of the Fermi level the density of states, per eV and atom and averaged over about 0.1 eV, is highest (0.93) at the upper end of that range. Within 1.5 eV of the Fermi level it is lowest (0.22) at +0.15 eV."]}, "run_times": {"this_property": ["Our DFT code, r²SCAN single point with density of states (14 atoms, 7×7×7 k-mesh, 12×12×12 k-mesh for the density of states): 28 s on 16 vCPUs (AMD EPYC)."]}}